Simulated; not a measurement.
{"formula": "Gd(OH)2Cl", "space_group": "Pnma", "property": "relaxed structure and formation energy", "method": {"name": "r²SCAN+rVV10", "program": "dft", "known_error": "On layered crystals in our tests, it missed measured formation enthalpies by 0.08 eV per atom and volumes by 1.9% on average. Its competing phases and elements may have used any of our builds. Put on one zero, their energies agreed within 0.13 meV per atom in nine of ten, but about one magnetic run in fifty ended in another state."}, "notes": ["A learned potential took the relaxation's first steps, and DFT finished it. No distortion of lower symmetry was looked for, except any that an order of spins or orbitals brings, so the crystal may be unstable against one.", "The hull is built from a list of measured and predicted phases of these elements, in the same method. Most of those were relaxed by a learned potential and then loosely by DFT, which in a few left the potential's cell as it was.", "The formation energy leaves out zero-point energy, which matters with so much hydrogen.", "A label such as O1 counts that element's sites, in the structure's order.", "The gap in r²SCAN+rVV10 is typically 20 to 30% too narrow, by our tests.", "r²SCAN+rVV10 can choose the wrong magnetic order, or give one to a crystal that really has none."], "caution": "Some of these results are doubtful; see the notes after them.", "values": {"formation_energy_eV_per_atom": -2.324, "energy_above_hull_meV_per_atom": 0, "cohesive_energy_eV_per_atom": 4.99, "band_gap_eV": 4.58, "gap_is_direct": false, "least_direct_gap_eV": 4.62, "density_g_per_cm3": 5.25, "volume_Å3_per_atom": 11.94, "magnetic_order": "ferrimagnetic", "kind_of_order_is_decided_in_this_method": false, "net_moment_μB_per_formula_unit": 3.5, "dimensions_of_bonding": 3, "is_polar": false, "nearest_neighbours_Å": {"O–H": 0.97, "Gd–O": 2.35, "H–Cl": 2.45}, "neighbours": {"Gd": "6 O (1 at 2.35, 3 at 2.39 and 2 at 2.42 Å) and 3 Cl (2 at 2.89 and 1 at 3.47 Å) [1 more Cl at 4.09 Å]", "O1": "1 H at 0.97 Å and 3 Gd at 2.39 Å", "O2": "1 H at 0.97 Å and 3 Gd (1 at 2.35 and 2 at 2.42 Å)", "H1": "1 O at 0.97 Å, facing 1 Cl at 2.45 Å (O–H···Cl 173°)", "H2": "1 O at 0.97 Å, facing 2 Cl at 2.45 Å (O–H···Cl 129°)", "Cl": "3 H at 2.45 Å (bonded to other atoms) and 3 Gd (2 at 2.89 and 1 at 3.47 Å, the nearest two 80° apart)"}, "shortest_distances_of_other_pairs_Å": {"Gd–Gd": 3.7}, "lowest_mixture_of_other_formulas": [{"formula": "GdCl3·6H2O", "space_group": "P2/c", "share_of_atoms": 0.407, "formation_energy_eV_per_atom": -1.407, "structure_is_from": "the Materials Project"}, {"formula": "GdOCl", "space_group": "P4/nmm", "share_of_atoms": 0.333, "formation_energy_eV_per_atom": -3.466, "structure_is_from": "the Materials Project"}, {"formula": "Gd(OH)3", "space_group": "P6_3/m", "share_of_atoms": 0.259, "formation_energy_eV_per_atom": -2.112, "structure_is_from": "the Materials Project"}], "energy_above_that_mixture_meV_per_atom": -48}, "measured": ["Measured on GdH2ClO2 (P21/m): volume 12.00 Å³/atom (141 K, diffraction)."], "structure": {"cell": {"a": 12.53, "b": 3.697, "c": 6.187}, "sites": [["Gd", "4c", 0.0604, 0.25, 0.2483], ["O", "4c", 0.045, 0.25, 0.6338], ["O", "4c", 0.418, 0.25, 0.4995], ["H", "4c", 0.1152, 0.25, 0.7], ["H", "4c", 0.3461, 0.25, 0.442], ["Cl", "4c", 0.2811, 0.25, 0.9095]], "relaxed_in": "r²SCAN+rVV10", "before_relaxation": {"source": "a guess, made by putting other elements into another crystal's structure, and relaxing or resizing it with learned potentials", "space_group": "Pnma", "cell": {"a": 12.878, "b": 3.649, "c": 6.43}, "sites": [["Gd", "4c", 0.054, 0.25, 0.2489], ["O", "4c", 0.0466, 0.25, 0.6305], ["O", "4c", 0.4207, 0.25, 0.5011], ["H", "4c", 0.1165, 0.25, 0.6858], ["H", "4c", 0.3487, 0.25, 0.455], ["Cl", "4c", 0.2853, 0.25, 0.8826]]}}, "notes_on_the_results": {"notes": ["The lowest orders that were compared lie within 1 meV per magnetic atom of each other, so in this method the crystal would order only below about 10 K, if at all, unless other pairs of spins couple more strongly.", "Through its 6 O and 3 Cl, Gd shares faces with 2 Gd, edges with 4 Gd, and corners with 4 Gd.", "The crystal's strongest bonds, judged by their lengths, formed layers before its relaxation, and now form a three-dimensional network. A bond that joins them, Gd–Cl, has shortened from 3.80 to 3.47 Å.", "The formation energy is relative to ferromagnetic hcp Gd, O₂ molecules, H₂ molecules and Cl₂ molecules.", "Another structure of this formula, a measured one (COD 7234885) in space group P2_1/m, lies 2 meV per atom below the crystal, which counts as a tie, and has nearly the same volume.", "The magnetic order is undecided, since the lowest states are too close to rank with confidence.", "The gap depends on the order: in r²SCAN+rVV10 and on the same k-points, another state, with opposed spins and no net moment, has a gap that is 0.07 eV wider.", "The band gap runs from the top of the valence bands at Γ in the majority spin to the bottom of the conduction bands at the zone-boundary point k = (0, 0, 0.5) in the other. The least direct gap within one spin lies at Γ. Here k is in the reciprocal axes of the conventional cell."]}, "run_times": {"relaxation_and_ground_state": ["The learned potential PET-OMat, first guess at the structure, which DFT may not use (24 atoms): 7 s on 4 vCPUs (Intel Xeon).", "r²SCAN+rVV10 single point, 8 runs (24 atoms, spin-polarised): from 20 s to 28 s (both of those: 30 k-points, light settings) on 4 vCPUs (Intel Xeon), summing to 3.1 min.", "r²SCAN+rVV10 single point, 11 runs (spin-polarised, light settings): from 7 s (24 atoms, 30 k-points) to 24 s (48 atoms, 18 k-points) on 16 vCPUs (Intel Xeon), summing to 2.7 min.", "r²SCAN+rVV10 relaxation, 5 runs (spin-polarised): from 24 s (24 atoms, 144 k-points, 2 steps) to 82 s (48 atoms, 72 k-points, 2 steps) on 16 vCPUs (Intel Xeon), summing to 3.5 min.", "r²SCAN+rVV10 single point with band energies, 2 runs (24 atoms, 144 k-points, spin-polarised): 39 s (bands at 20 k-points) and 1.8 min (bands at 101 k-points) on 16 vCPUs (Intel Xeon).", "Together these used 2.5 vCPU-hours."]}}